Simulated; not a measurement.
{"formula": "Sr2Rh3ZnSn4", "space_group": "P-4m2", "property": "orbital make-up of the electronic states", "method": {"name": "r²SCAN, with Löwdin's projections of the states", "program": "our DFT code", "known_error": "In our tests on 61 crystals, our DFT code and VASP agreed within 0.05 eV on a centre and 1 point on a share nine times in ten, but another choice of orbitals often changes a share by 10 to 60% of itself, and typically moves a centre by 0.1 eV, or by 0.3 for an early metal's d and 0.7 for a metal's p."}, "notes": ["Our DFT code projects the states on free atoms' orbitals, made orthogonal by Löwdin's method, and our own script averages over energy, so counts and shares are approximate.", "A shell's centre is the mean energy of the middle 80% of its filled states, over all its element's atoms, and its marks are the means around their 10% and 90% points. Its count includes its share of the bonds, so a formally empty shell has one too.", "In our tests against measurement (in arXiv:1505.05245 and arXiv:2007.11150), r²SCAN put the d states of Zn and Cd 1.6 to 3.2 eV too high.", "Energies are from the Fermi level, and states are counted down to −12 eV, or −17 for Zn 3d, Sn 5s and Sn 5p. A shell may have gaps between its marks, so its centre is a mean and needn't be a level. Weight in a distant band can pull a mark far out, and the centre too.", "Densities of states are of both spins, and are converged to about 5%, except beside narrow peaks and in dips. Those at the Fermi level are averaged over about 0.1 eV, so beside a steep edge they take in its tail.", "The rest of the states lies in shells that aren't named, such as most elements' outer s, or in no orbital, as between the atoms. Most metals' empty p shells aren't projected on, so their neighbours' counts and shares take in part of that weight.", "The empty d shell of Sr is projected on for the shares, and not for the counts.", "The d shell of Sr is wide enough to take in part of the neighbours' states, so its weight at the Fermi level can be too high.", "These states are calculated without spin–orbit coupling, which would split Sn 5p."], "values": {"filled_shells": {"Rh 4d": {"electrons_per_atom": 8.6, "centre_eV": -2.2, "lower_mark_eV": -3.8, "upper_mark_eV": -0.9}, "Zn 3d": {"electrons_per_atom": 10.0, "centre_eV": -7.65, "lower_mark_eV": -8.1, "upper_mark_eV": -7.2}, "Sn 5s": {"electrons_per_atom": 1.5, "centre_eV": -7.72, "lower_mark_eV": -9.3, "upper_mark_eV": -3.3}, "Sn 5p": {"electrons_per_atom": 3.0, "centre_eV": -2.86, "lower_mark_eV": -5.6, "upper_mark_eV": -0.5}}, "states_at_the_fermi_level_per_eV_per_atom": 0.63, "mean_states_per_eV_per_atom_in_ranges_from_the_fermi_level": {"−1.5 to 0 eV": 0.65, "−0.3 to 0 eV": 0.59, "0 to 0.3 eV": 0.6, "0 to 1.5 eV": 0.42}, "shares_at_the_fermi_level_percent": {"Sn 5p": 36, "Rh 4d": 36, "Sr 4d": 17, "Sn 5s": 3, "the rest": 8}, "states_at_the_fermi_level_per_eV_per_atom_of_its_element": {"Sr 4d": 0.55, "Rh 4d": 0.74, "Zn 3d": 0.014, "Sn 5s": 0.05, "Sn 5p": 0.56}}, "structure": {"cell": {"a": 4.581, "c": 10.793}, "sites": [["Sr", "2g", 0, 0.5, 0.2465], ["Rh", "1a", 0, 0, 0], ["Rh", "2g", 0, 0.5, 0.6254], ["Zn", "1b", 0.5, 0.5, 0], ["Sn", "1c", 0.5, 0.5, 0.5], ["Sn", "1d", 0, 0, 0.5], ["Sn", "2g", 0, 0.5, 0.8695]], "relaxed_in": "r²SCAN", "starting_structure": "a calculated one from the Alexandria database"}, "ground_state": {"method": "r²SCAN", "program": "our DFT code", "energy_above_hull_meV_per_atom": 75, "magnetic_order": "none"}, "notes_on_the_results": {"notes": ["Within 1.5 eV of the Fermi level the density of states, per eV and atom and averaged over about 0.1 eV, is highest (0.80) at the lower end of that range. Within 1.5 eV of the Fermi level it is lowest (0.35) at +1.30 eV."]}, "run_times": {"this_property": ["Our DFT code, r²SCAN single point with density of states, 2 runs (10 atoms, 256 k-points, 1,176-point k-mesh for the density of states): 31 to 40 s each on 16 vCPUs (AMD EPYC).", "Of these, the runs added for the analysis of the shells (methods run: r²SCAN) used 8.3 vCPU-minutes.", "Of these, the runs added for the analysis of the Fermi level (methods run: r²SCAN) used 11 vCPU-minutes.", "A calculation may also rest on runs that weren't added for it."]}}